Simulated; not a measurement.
{"formula": "BiSiSe3", "space_group": "R-3", "property": "dielectric response", "method": {"name": "r²SCAN perturbation theory for the field, and r²SCAN+rVV10 finite displacements for the vibrations, at 0 K", "program": "dft", "known_error": "In our tests of r²SCAN on salts of Pb or Bi, without spin–orbit coupling, the static permittivity was typically 17% from the measured one and up to 68% (12 crystals), and no electronic permittivity under 10 was compared with a measurement."}, "notes": ["The indices and the reflectance, at normal incidence, hold well below the gap and above the vibrations, and the polarisability is by Clausius and Mossotti's relation. A single permittivity is a mean over directions, and the single index and the reflectance follow from the mean electronic permittivity. The principal indices are listed lowest first, and the birefringence is their spread.", "Tensors have x along a and y in the plane of a and b, and a Born tensor is that of the atom at its site's listed position, with a row for each direction of the field.", "The listed frequencies are harmonic, at Γ and transverse, with each degenerate set given once. Stability away from Γ wasn't calculated.", "The remaining notes are on the crystal's structure and ground state.", "The ground state's two gaps alone don't show whether spin–orbit coupling has inverted the bands.", "Without spin–orbit coupling, the gap in r²SCAN+rVV10 of a compound of Pb, Bi or Po can be far wider than the real one, as it is in PbTe and Bi₂Te₃.", "With spin–orbit coupling a gap in r²SCAN+rVV10 is usually too narrow, unless the bands are inverted, so it needn't be nearer the real one than the gap without."], "caution": "Some of these results are doubtful; see the notes after them.", "structure": {"cell": {"a": 6.797, "c": 20.546}, "sites": [["Bi", "6c", 0, 0, 0.167], ["Si", "6c", 0, 0, 0.4442], ["Se", "18f", 0.0017, 0.3206, 0.5908]], "relaxed_in": "r²SCAN+rVV10", "starting_structure": "a guess, made by putting other elements into another crystal's structure, and relaxing or resizing it with learned potentials"}, "values": {"static_permittivity": 21.7, "electronic_permittivity": 9.62, "ionic_permittivity": 12.0, "refractive_index": 3.1, "principal_refractive_indices": [2.574, 3.335, 3.335], "birefringence": 0.761, "reflectance_below_the_gap": 0.263, "electronic_polarisability_Å3_per_formula_unit": 24.3, "static_permittivity_tensor": [[28.8, 0, 0], [0, 28.8, 0], [0, 0, 7.36]], "electronic_permittivity_tensor": [[11.1, 0, 0], [0, 11.1, 0], [0, 0, 6.62]], "born_charges_e": [{"site": "Bi", "mean": 4.51, "tensor": [[5.73, 0.06, 0], [-0.06, 5.73, 0], [0, 0, 2.08]]}, {"site": "Si", "mean": 2.07, "tensor": [[3.12, -0.06, 0], [0.06, 3.12, 0], [0, 0, -0.03]]}, {"site": "Se", "mean": -2.19, "tensor": [[-2.81, 0.26, -0.38], [0.26, -3.08, 0.73], [-0.23, 0.38, -0.68]]}], "infrared_active_frequencies_cm-1": [87, 100, 106, 121, 143, 183, 287, 404], "permittivity_that_each_adds": [8.24, 0.12, 2.83, 0.0, 0.07, 0.13, 0.0, 0.66], "other_optical_frequencies_cm-1": [31, 80, 80, 108, 125, 145, 151, 201, 393, 539], "highest_polar_longitudinal_frequency_cm-1": 423}, "ground_state": {"method": "r²SCAN+rVV10", "program": "dft", "energy_above_hull_meV_per_atom": 0, "magnetic_order": "none"}, "notes_on_the_results": {"notes": ["Of the 12.0 that the ions add to the mean permittivity, 8.24 comes from the vibration at 87 cm⁻¹ (kinetic energy 54% Bi and 41% Se) and 2.83 from that at 106 cm⁻¹ (94% Se). The polar vibrations' mean frequency, weighted by what each adds and taken over inverse squares, is 94 cm⁻¹.", "The lowest optical vibration's kinetic energy is 77% Bi and 23% Se, and the highest one's 98% Si.", "Spin–orbit coupling more than halves the gap in r²SCAN+rVV10, so these values, which leave it out, may be far off.", "With so narrow a gap the electronic permittivity can be far off.", "The structure's symmetry forbids piezoelectricity."]}, "run_times": {"this_property": ["r²SCAN+rVV10 finite-difference Γ-point phonons with their ground state (10 atoms, 98 k-points): 4.2 min on 16 vCPUs (AMD EPYC).", "r²SCAN DFPT permittivity and Born charges with their ground state (10 atoms, 98 k-points, 128-point k-mesh for the field's response in a reduced basis): 4.3 min on 16 vCPUs (Intel Xeon).", "r²SCAN DFPT permittivity and Born charges with their ground state (10 atoms, 432 k-points, 1,568-point k-mesh for the field's response in a reduced basis): 22 min on 32 vCPUs (AMD EPYC).", "Together these used 14 vCPU-hours."]}}